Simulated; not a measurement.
{"formula": "PdAuF6", "space_group": "P-1", "property": "orbital make-up of the electronic states", "method": {"name": "r²SCAN, with Löwdin's projections of the states", "program": "our DFT code", "known_error": "In our tests on 61 crystals, our DFT code and VASP agreed within 0.05 eV on a centre and 1 point on a share nine times in ten, but another choice of orbitals often changes a share by 10 to 60% of itself, and typically moves a centre by 0.1 eV, or by 0.3 for an early metal's d and 0.7 for a metal's p."}, "notes": ["Our DFT code projects the states on free atoms' orbitals, made orthogonal by Löwdin's method, and our own script averages over energy, so counts and shares are approximate.", "A shell's centre is the mean energy of the middle 80% of its filled states, over all its element's atoms, and its marks are the means around their 10% and 90% points. Its count includes its share of the bonds, so a formally empty shell has one too.", "What a shell has below the lowest energy that is counted, as in the 2s bands of N, O and F, is left out, so its count can be short.", "Energies are from the valence-band top, and states are counted down to −12 eV. A shell may have gaps between its marks, so its centre is a mean and needn't be a level. Weight in a distant band can pull a mark far out, and the centre too.", "The shares of the highest filled and the lowest empty state are means over any states that are degenerate with them. Those within 0.3 eV can differ, since a flatter band nearby can outweigh that state.", "The rest of the states lies in shells that aren't named, such as most elements' outer s, or in no orbital, as between the atoms. Most metals' empty p shells aren't projected on, so their neighbours' counts and shares take in part of that weight.", "These states are calculated without spin–orbit coupling, which would split Au 5d.", "The remaining notes are on the crystal's structure and ground state.", "With spin–orbit coupling a gap in r²SCAN is usually too narrow, so it needn't be nearer the real one than the gap without.", "r²SCAN can choose the wrong magnetic order, or give one to a crystal that really has none."], "caution": "The crystal's structure or ground state is in some doubt; see the notes after the results.", "structure": {"cell": {"a": 4.916, "b": 5.009, "c": 5.384, "alpha": 92.28, "beta": 109.15, "gamma": 116.63}, "sites": [["Pd", "1a", 0, 0, 0], ["Au", "1g", 0, 0.5, 0.5], ["F", "2i", 0.1441, 0.7547, 0.2236], ["F", "2i", 0.1897, 0.9282, 0.757], ["F", "2i", 0.4044, 0.3558, 0.2225]], "relaxed_in": "r²SCAN", "starting_structure": "a calculated one from the Open Quantum Materials Database"}, "values": {"filled_shells": {"Pd 4d": {"electrons_per_atom": 7.6, "centre_eV": -3.94, "lower_mark_eV": -6.8, "upper_mark_eV": -0.9}, "Au 5d": {"electrons_per_atom": 9.0, "centre_eV": -2.35, "lower_mark_eV": -5.6, "upper_mark_eV": -0.5}, "F 2p": {"electrons_per_atom": 5.5, "centre_eV": -3.83, "lower_mark_eV": -6.4, "upper_mark_eV": -1.3}}, "shares_within_0.3_eV_of_the_valence_band_top_percent": {"Au 5d": 46, "F 2p": 41, "Pd 4d": 9, "the rest": 4}, "shares_within_0.3_eV_of_the_conduction_band_bottom_percent": {"Au 5d": 34, "F 2p": 33, "Pd 4d": 28, "the rest": 5}, "shares_of_the_highest_filled_state_percent": {"Au 5d": 55, "F 2p": 42, "the rest": 3}, "shares_of_the_lowest_empty_state_percent": {"F 2p": 33, "Au 5d": 33, "Pd 4d": 29, "the rest": 5}}, "ground_state": {"method": "r²SCAN", "program": "our DFT code", "energy_above_hull_meV_per_atom": 53, "magnetic_order": "antiferromagnetic", "kind_of_order_is_decided_in_this_method": false}, "notes_on_the_results": {"notes": ["The remaining notes are on the crystal's structure and ground state.", "The crystal's relaxation began in space group R-3 with 8 atoms in the primitive cell, and didn't keep that symmetry.", "Against the structure on which the magnetic orders were first compared, the lowest one's relaxation strains the crystal by up to 9.4% and shifts atoms by up to 0.27 Å.", "Without a U, the gap in r²SCAN of a compound with moments on an open d shell can be several times too narrow."]}, "run_times": {"this_property": ["Our DFT code, r²SCAN single point with density of states (16 atoms, 144 k-points, 847-point k-mesh for the density of states, spin-polarised): 47 s on 16 vCPUs (AMD EPYC)."]}}